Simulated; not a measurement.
{"formula": "Ba2SnS4", "space_group": "Ama2", "property": "large polarons", "method": {"name": "r²SCAN+rVV10, by Fröhlich's model and Feynman's solution of it, from the band masses, the Born charges and the vibrations at Γ, with the response to a field in r²SCAN", "program": "dft", "known_error": "In our tests on six simple semiconductors and halides, the electrons' coupling lay within 20% of the value that follows from measurements in five (listed by Devreese, arXiv:cond-mat/0004497) and was half of it in CuCl (whose measured phonon we took from memory), and holes, edges of d or f bands and compounds of Pb, Bi or Po weren't tested."}, "notes": ["Spin–orbit coupling is left out. Where an edge is made of the levels of Sn, other than s levels, it can change that carrier's mass severalfold, and the other values change with the mass.", "Masses are in electron masses, at the polar phonons' energy from each band edge, and α is the Fröhlich coupling. The model leaves out short-range forces, which can trap a carrier whatever its α.", "The remaining notes are on the crystal's structure and ground state.", "The gap in r²SCAN+rVV10 is typically 20 to 30% too narrow, by our tests."], "caution": "The crystal's structure or ground state is in some doubt; see the notes after the results.", "values": {"electron_frohlich_coupling": 2.13, "electron_polaron_binding_meV": 56, "electron_polaron_mass_m_e": 0.85, "hole_frohlich_coupling": 2.93, "hole_polaron_binding_meV": 78, "hole_polaron_mass_m_e": 2.2, "mean_longitudinal_polar_phonon_meV": 25}, "structure": {"cell": {"a": 10.34, "b": 10.694, "c": 7.582}, "sites": [["Ba", "4a", 0, 0, 0], ["Ba", "4b", 0.25, 0.1885, 0.4589], ["Sn", "4b", 0.25, 0.2795, 0.9715], ["S", "4b", 0.25, 0.0791, 0.8226], ["S", "4b", 0.25, 0.4335, 0.7413], ["S", "8c", 0.0591, 0.2819, 0.1529]], "relaxed_in": "r²SCAN+rVV10", "starting_structure": "a calculated one from the Open Quantum Materials Database"}, "ground_state": {"method": "r²SCAN+rVV10", "program": "dft", "energy_above_hull_meV_per_atom": 13, "magnetic_order": "none"}, "notes_on_the_results": {"notes": ["ε∞ is 4.71 and ε₀ is 10.5, and 1/ε∞ − 1/ε₀, as a mean over directions, is 0.117. The longitudinal polar modes that screen most lie between 9 and 45 meV. One mean stands for them only roughly.", "Electrons, at Γ: the conductivity mass is 0.56, and α uses ⟨√m⟩² = 0.57. Summed over the polar modes, α is 2.13, and with a mean phonon of 25 meV the length √(ħ/2mω) is 16.3 Å. The polaron is bound by 55.5 meV, and its mass is 0.85.", "Holes, at Γ: the conductivity mass is 0.96, and α uses ⟨√m⟩² = 1.1. Summed over the polar modes, α is 2.93, and with a mean phonon of 26 meV the length √(ħ/2mω) is 11.7 Å. The polaron is bound by 77.9 meV, and its mass is 2.2. With the band's anisotropy, the coupling is taken to add to the polaron's mass as α = 3.71 would in a round band. By direction and band, the masses run from about 0.37 to 2.2 or more, so one mass stands for them only roughly.", "The remaining notes are on the crystal's structure and ground state.", "The crystal lies 13 meV per atom above another structure of this formula, one from the Materials Project in space group P2_1/c."]}, "run_times": {"this_property": ["r²SCAN+rVV10 finite-difference Γ-point phonons with their ground state (14 atoms, 48 k-points): 2.8 min on 16 vCPUs (Intel Xeon).", "r²SCAN DFPT permittivity and Born charges with their ground state (14 atoms, 48 k-points, further k-points of its own for the field's response): 28 s on 16 vCPUs (Intel Xeon).", "r²SCAN+rVV10 single point with band energies (14 atoms, 32 k-points, bands at 56 k-points): 31 s on 16 vCPUs (Intel Xeon).", "Together these used 60 vCPU-minutes."]}}